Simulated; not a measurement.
{"formula": "Zr2TiAl", "space_group": "Fm-3m", "property": "surface energy and work function", "of": {"face": "(1 1 0)", "termination": "Zr2TiAl, with Zr2TiAl at 2.42 Å beneath it as cut"}, "method": {"name": "r²SCAN on a slab", "program": "dft", "known_error": "In our r²SCAN tests on four faces of Fe and Ni, work functions were 0.25 to 1.0 eV too low, and Fe's mean surface energy matched measurement; other magnets' are untested."}, "notes": ["The slab was started in the crystal's magnetic order, and no other was tried at the face.", "The surface stress is rough: in our test on one face of a metal, it went from 0.8 to 1.9 N/m with the mesh and the thickness.", "The moments are sizes, for each element's outermost atoms, however deep those lie. Each is within a sphere whose radius is about 0.4 of its atom's shortest bond, so a change in that bond at the face changes the value by that alone.", "The cut breaks 12.0 Ti–Al (3.43 Å), 12.0 Zr–Al (2.97 Å), 12.0 Zr–Ti (2.97 Å) and 12.0 Zr–Zr (3.43 Å) bonds per nm², for the two new faces together.", "The slab is bare and stoichiometric. A learned potential (PET-OMat) chose its cut and starting positions, from which r²SCAN relaxed it. A reconstruction may have been missed, and no other thickness was tried.", "The remaining notes are on the crystal's structure and ground state.", "A real form can lie above another if it is made at high pressure or temperature. DFT can also misrank two forms, as r²SCAN puts rutile above anatase, and hcp Co above bcc.", "r²SCAN can give a metal moments that are too large, or that the real one lacks, and can choose the wrong order."], "caution": "Some of these results are doubtful; see the notes after them.", "structure": {"cell": {"a": 6.855}, "sites": [["Zr", "8c", 0.25, 0.25, 0.25], ["Ti", "4a", 0, 0, 0], ["Al", "4b", 0.5, 0.5, 0.5]], "relaxed_in": "r²SCAN", "starting_structure": "a calculated one from the Materials Project", "slab": {"atoms": 20, "thickness_A": 12.1, "surface_cell": {"a": 4.85, "b": 6.86, "gamma": 90.0}}}, "values": {"surface_energy_J_per_m2": 1.75, "work_function_eV": 3.97, "tensile_surface_stress_averaged_over_directions_N_per_m": 1.4, "outer_atoms_move_out_from_slab_middle_A": {"Ti": -0.15, "Al": -0.13, "Zr": -0.03}, "moment_within_spheres_of_topmost_atoms_μB": {"Ti": 1.6}, "their_moment_within_spheres_in_the_crystal_μB": {"Ti": 1.61}}, "ground_state": {"method": "r²SCAN", "program": "dft", "energy_above_hull_meV_per_atom": 69, "magnetic_order": "ferromagnetic"}, "notes_on_the_results": {"notes": ["The final run leaves forces of up to 0.20 eV/Å, so the slab isn't fully relaxed.", "The remaining notes are on the crystal's structure and ground state.", "Another structure of this formula, one from Alexandria in space group P4/mmm, lies 39 meV per atom below the crystal."]}, "run_times": {"this_property": ["The learned potential PET-OMat, first guess at the structure, which DFT may not use (4 atoms): 7 s on 4 vCPUs (Intel Xeon).", "The learned potential PET-OMat, screening and relaxations of candidate slabs, 3 runs (at most 96 atoms): from 20 s (1 face) to 72 s (8 faces) on 16 vCPUs, summing to 2.0 min.", "r²SCAN relaxation in a fixed cell, 5 runs (spin-polarised, cell with vacuum): from 34 s (12 atoms, 64 k-points, 4 steps) to 2.7 min (24 atoms, 40 k-points, 7 steps) on 16 vCPUs (Intel Xeon), summing to 8.4 min.", "r²SCAN single point, 6 runs (spin-polarised): from 36 s (12 atoms, 144 k-points, cell with vacuum) to 2.6 min (24 atoms, 84 k-points, cell with vacuum) on 16 vCPUs (Intel Xeon), summing to 8.8 min.", "r²SCAN single point, 3 runs (4 atoms, spin-polarised): from 1.8 min (2,448 k-points) to 3.6 min (2,592 k-points) on 4 vCPUs (Intel Xeon), summing to 7.2 min.", "Together these used 5.6 vCPU-hours.", "These runs were for 5 cuts of its faces together."]}}